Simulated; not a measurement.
{"formula": "Y5Ru", "space_group": "P4/mmm", "property": "relaxed structure and formation energy", "method": {"name": "r²SCAN", "program": "dft", "known_error": "On alloys and other crystals with few anions or none in our tests, it missed measured formation enthalpies by 0.05 eV per atom and volumes by 1.5% on average. Its competing phases and elements may have used any of our builds. Put on one zero, their energies agreed within 0.13 meV per atom in nine of ten, but about one magnetic run in fifty ended in another state."}, "notes": ["A learned potential took the relaxation's first steps, and DFT finished it. No distortion of lower symmetry was looked for, except any that an order of spins or orbitals brings, so the crystal may be unstable against one.", "The hull is built from a list of measured and predicted phases of these elements, in the same method. Most of those were relaxed by a learned potential and then loosely by DFT, which in a few left the potential's cell as it was.", "In our tests the cohesive energies of 22 transition metals missed by 0.4 eV per atom on average, and a compound carries its elements' errors in proportion.", "The states at the Fermi level are averaged over about 0.1 eV.", "A label such as Y1 counts that element's sites, in the structure's order.", "The formation energy is relative to hcp Y (ferromagnetic in r²SCAN, unlike the real metal; the moments lower that metal by about 40 meV per Y atom) and hcp Ru.", "Our list of phases has no other structure of this formula, so none was compared."], "caution": "Some of these results are doubtful; see the notes after them.", "values": {"formation_energy_eV_per_atom": -0.095, "energy_above_hull_meV_per_atom": 101, "cohesive_energy_eV_per_atom": 4.58, "band_gap_eV": 0.0, "states_at_fermi_level_per_eV_per_atom": 0.78, "unenhanced_sommerfeld_coefficient_mJ_per_K2_per_mol_of_atoms": 1.85, "density_g_per_cm3": 5.21, "volume_Å3_per_atom": 29.01, "magnetic_order": "antiferromagnetic", "kind_of_order_is_decided_in_this_method": true, "net_moment_μB_per_formula_unit": 0.0, "dimensions_of_bonding": 3, "is_polar": false, "nearest_neighbours_Å": {"Y–Ru": 2.96, "Y–Y": 3.23}, "neighbours": {"Y1": "12 Y (4 at 3.51 and 8 at 3.54 Å) [cuboctahedron]", "Y2": "4 Ru at 2.96 Å and 9 Y (1 at 3.23, 4 at 3.51 and 4 at 3.84 Å)", "Y3": "12 Y (4 at 3.51, 4 at 3.54 and 4 at 3.84 Å) [cuboctahedron]", "Ru": "8 Y at 2.96 Å [cube]"}, "shortest_distances_of_other_pairs_Å": {"Ru–Ru": 3.51}, "lowest_mixture_of_other_formulas": [{"formula": "Y3Ru", "space_group": "Pnma", "share_of_atoms": 0.667, "formation_energy_eV_per_atom": -0.293, "structure_is_from": "the Materials Project"}, {"formula": "Y", "share_of_atoms": 0.333}], "energy_above_that_mixture_meV_per_atom": 101}, "structure": {"cell": {"a": 3.507, "c": 14.148}, "sites": [["Y", "1a", 0, 0, 0], ["Y", "2g", 0, 0, 0.3859], ["Y", "2h", 0.5, 0.5, 0.179], ["Ru", "1d", 0.5, 0.5, 0.5]], "relaxed_in": "r²SCAN", "before_relaxation": {"source": "a calculated one from the Alexandria database", "space_group": "P4/mmm", "cell": {"a": 3.488, "c": 14.029}, "sites": [["Y", "1a", 0, 0, 0], ["Y", "2g", 0, 0, 0.3834], ["Y", "2h", 0.5, 0.5, 0.1819], ["Ru", "1d", 0.5, 0.5, 0.5]]}}, "notes_on_the_results": {"notes": ["DFT often gives a metal weak moments that the real one lacks, so this one's may not be real.", "Against the structure on which the magnetic orders were first compared, the lowest one's relaxation strains the crystal by up to 2.1% and shifts atoms by up to 0.07 Å."]}, "run_times": {"relaxation_and_ground_state": ["The learned potential PET-MAD, first guess at the structure, which DFT may not use (6 atoms): 11 s on 4 vCPUs (AMD EPYC).", "r²SCAN single point, 19 runs: from 9 s (6 atoms, 256 k-points, light settings) to 90 s (6 atoms, 512 k-points, spin-polarised) on 4 vCPUs (Intel Xeon), summing to 9.4 min.", "r²SCAN single point (12 atoms, 128 k-points, spin-polarised, light settings): 11 s on 16 vCPUs (AMD EPYC).", "r²SCAN relaxation, 5 runs (6 atoms, 256 k-points, spin-polarised): from 15 s (6 steps) to 71 s (8 steps) on 16 vCPUs (Intel Xeon), summing to 2.4 min.", "r²SCAN single point with band energies (6 atoms, 512 k-points, bands at 141 k-points, spin-polarised): 15 s on 16 vCPUs (AMD EPYC).", "Together these used 83 vCPU-minutes."]}}